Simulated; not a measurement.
{"formula": "Ni2Pt3Ga3", "space_group": "P6_3/mcm", "property": "relaxed structure and formation energy", "method": {"name": "r²SCAN", "program": "our DFT code", "known_error": "On alloys and other crystals with few anions or none in our tests, it missed measured formation enthalpies by 0.05 eV per atom and volumes by 1.5% on average. Its competing phases and elements may have used any of our builds. Put on one zero, their energies agreed within 0.13 meV per atom in nine of ten, but about one magnetic run in fifty ended in another state."}, "notes": ["A learned potential took the relaxation's first steps, and DFT finished it. No distortion of lower symmetry was looked for, except any that an order of spins or orbitals brings, so the crystal may be unstable against one.", "The values with spin–orbit coupling rest on a further run, with no atom moved. All the others leave it out. In our tests on six compounds, our DFT code and VASP differed by 0.01 eV per atom on average in the coupling's effect on the formation energy.", "The hull is built from a list of measured and predicted phases of these elements, in the same method. Most of those were relaxed by a learned potential and then loosely by DFT, which in a few left the potential's cell as it was.", "In our tests the cohesive energies of 22 transition metals missed by 0.4 eV per atom on average, and a compound carries its elements' errors in proportion.", "The states at the Fermi level are averaged over about 0.1 eV.", "The formation energy is relative to ferromagnetic fcc Ni, fcc Pt and α-Ga.", "Our list of phases has no other structure of this formula, so none was compared."], "structure": {"cell": {"a": 7.123, "c": 4.959}, "sites": [["Ni", "4d", "1/3", "2/3", 0], ["Pt", "6g", 0.2436, 0, 0.25], ["Ga", "6g", 0.5962, 0, 0.25]], "relaxed_in": "r²SCAN", "before_relaxation": {"source": "a calculated one from the Alexandria database", "space_group": "P6_3/mcm", "cell": {"a": 7.204, "c": 5.017}, "sites": [["Ni", "4d", "1/3", "2/3", 0], ["Pt", "6g", 0.2421, 0, 0.25], ["Ga", "6g", 0.596, 0, 0.25]]}}, "values": {"formation_energy_eV_per_atom": -0.449, "energy_above_hull_meV_per_atom": 100, "cohesive_energy_eV_per_atom": 4.81, "band_gap_eV": 0.0, "states_at_fermi_level_per_eV_per_atom": 0.38, "unenhanced_sommerfeld_coefficient_mJ_per_K2_per_mol_of_atoms": 0.91, "density_g_per_cm3": 13.9, "volume_Å3_per_atom": 13.62, "magnetic_order": "none", "formation_energy_with_spin_orbit_eV_per_atom": -0.425, "band_gap_with_spin_orbit_eV": 0.0, "states_at_fermi_level_with_spin_orbit_per_eV_per_atom": 0.39, "dimensions_of_bonding": 3, "is_polar": false, "nearest_neighbours_Å": {"Ni–Ni": 2.48, "Ni–Ga": 2.5, "Pt–Ga": 2.51}, "neighbours": {"Ni": "2 Ni at 2.48 Å, 6 Ga at 2.50 Å and 6 Pt at 3.02 Å", "Pt": "5 Ga (3 at 2.51 and 2 at 2.73 Å), 6 Pt (2 at 3.01 and 4 at 3.03 Å) and 4 Ni at 3.02 Å", "Ga": "4 Ni at 2.50 Å, 5 Pt (3 at 2.51 and 2 at 2.73 Å) and 2 Ga at 2.83 Å"}, "lowest_mixture_of_other_formulas": [{"formula": "PtGa", "space_group": "P6_3/mmc", "share_of_atoms": 0.5, "formation_energy_eV_per_atom": -0.708, "structure_is_from": "Alexandria"}, {"formula": "Ni2PtGa", "space_group": "P4/mmm", "share_of_atoms": 0.5, "formation_energy_eV_per_atom": -0.391, "structure_is_from": "the Materials Project"}], "energy_above_that_mixture_meV_per_atom": 100}, "notes_on_the_results": {"notes": ["No lower state came from starting with parallel or opposed spins."]}, "run_times": {"relaxation_and_ground_state": ["The learned potential PET-OMat, first guess at the structure, which DFT may not use (16 atoms): 8 s on 4 vCPUs (AMD EPYC).", "Our DFT code, r²SCAN single point, 11 runs (16 atoms): from 14 s (175 k-points, light settings) to 50 s (175 k-points, spin-polarised, light settings) on 4 vCPUs (Intel Xeon), summing to 6.3 min.", "Our DFT code, r²SCAN single point, 2 runs (32 atoms, spin-polarised, light settings): 55 s (126 k-points) and 64 s (100 k-points) on 16 vCPUs (Intel Xeon).", "Our DFT code, r²SCAN relaxation (16 atoms, 216 k-points, 5 steps): 19 s on 16 vCPUs (Intel Xeon).", "Our DFT code, r²SCAN single point with band energies (16 atoms, 288 k-points, bands at 104 k-points): 22 s on 16 vCPUs (Intel Xeon).", "Our DFT code, r²SCAN single point with density of states (16 atoms, 96 k-points, 768-point k-mesh for the density of states): 40 s on 4 vCPUs (Intel Xeon).", "Our DFT code, r²SCAN+SOC single point with density of states (16 atoms, 96 k-points, 768-point k-mesh for the density of states): 18 s on 16 vCPUs (AMD EPYC).", "Together these used 76 vCPU-minutes."]}}